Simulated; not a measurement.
{"formula": "Na2CaP2O7", "space_group": "P-1", "property": "lattice thermal conductivity", "of": {"temperature_K": 600}, "method": {"name": "the phonons' Boltzmann equation with three-phonon, four-phonon and isotope scattering, and wave-like tunnelling between branches, on forces from r²SCAN", "program": "The DFT code, phono3py 4.13 and FourPhonon 1.3, with our own scripts for the force constants", "known_error": "In our tests near 300 K, some in PBEsol, crystals that were too anharmonic for this method or had imaginary modes came out at 0.3 to 4 times the measured value."}, "notes": ["An element's sites are numbered in the order in which the structure lists them.", "Wavevectors q are in the reciprocal axes of the conventional cell.", "The remaining notes are on the crystal's structure and ground state.", "The gap in r²SCAN is typically 20 to 30% too narrow, by our tests."], "caution": "Some of these results are doubtful; see the notes after them.", "structure": {"cell": {"a": 5.393, "b": 7.084, "c": 8.847, "alpha": 68.86, "beta": 89.38, "gamma": 89.13}, "sites": [["Na", "2i", 0.2366, 0.3695, 0.0524], ["Na", "2i", 0.27, 0.2948, 0.4844], ["Ca", "2i", 0.2339, 0.7499, 0.2172], ["P", "2i", 0.2474, 0.6179, 0.6727], ["P", "2i", 0.2914, 0.9286, 0.8102], ["O", "2i", 0.0113, 0.4473, 0.2618], ["O", "2i", 0.1592, 0.1323, 0.7488], ["O", "2i", 0.1656, 0.7695, 0.9535], ["O", "2i", 0.2722, 0.8531, 0.6563], ["O", "2i", 0.2825, 0.6294, 0.4989], ["O", "2i", 0.4329, 0.0546, 0.1639], ["O", "2i", 0.4554, 0.5021, 0.7845]], "relaxed_in": "r²SCAN", "starting_structure": "a measured one from the Crystallography Open Database"}, "values": {"conductivity_W_per_m_K": null}, "ground_state": {"method": "r²SCAN", "program": "dft", "energy_above_hull_meV_per_atom": 1, "magnetic_order": "none"}, "notes_on_the_results": {"notes": ["The conductivity isn't settled, since at 600 K the calculated widths of its phonons are on average 10.9% of their frequencies, and we trust this perturbation theory only up to 8%. Without four-phonon scattering, whose calculated rates are unsure once they are so high, the mean width would be 5.8%. The fitted force constants give no imaginary phonon.", "The solution itself came to 1.09 W/(m K), as a mean over directions. That and the figures below may be far off, and count as no values. In our tests, crystals that were too anharmonic mostly came out at 0.4 to 0.9 times their measured conductivities, but CuI at 4 times. The force constants were fitted to the forces in 142 randomly displaced supercells, with Born charges found by perturbation theory with r²SCAN.", "By direction, the solution came to 1.06 W/(m K) along a, 1.17 along b and 1.07 along c, and its principal values are 1.04, 1.05 and 1.19. The lowest lies 23° from the normal to b and c.", "The heat capacity is 2.77 MJ/(m³ K). In displacements as large as classical thermal motion's, the cubic forces are 20% of the harmonic ones. The strongest bonds set that figure, which says little of a loosely held atom. Over all the modes, most of which carry little heat, the phonons' widths are on average 10.9% of their frequencies, and would be 5.8% without four-phonon scattering. Four-phonon collisions make 34% of the scattering of those that carry the heat.", "Half of the heat is carried by phonons below 62 cm⁻¹, and nine tenths below 553, in a spectrum that reaches 1203 and whose widest gap runs from 747 to 879. Half is carried by free paths of over 1.9 nm, in modes that hold 0.87% of the heat capacity. Half is carried by phonons that are faster than 2.7 km/s, and half by those that live longer than 0.77 ps. These medians follow whichever modes still carry the heat, so more scattering can raise them.", "By frequency, in steps of 100 cm⁻¹ from zero, the shares of the heat are 66, 12, 7, 2, 0, 5, 0, 0, 1 and 3%, with 3% above 1000. By branch, counted from the lowest at each wavevector, the first 6 carry 18, 25, 17, 3, 2 and 1%, and the other 66 together 34%.", "These are the 8 modes with the largest shares of the heat on this mesh of 245 wavevectors, each with its number of equivalent wavevectors, its frequency, speed and lifetime, and their joint share: branch 3 at q = (0, 1/7, 0), ×2, 36 cm⁻¹, 5.3 km/s, 3.3 ps, 3.8%; branch 2 at q = (0, 1/7, 0), ×2, 28 cm⁻¹, 4.2 km/s, 4.8 ps, 3.5%; branch 1 at q = (0, 1/7, 0), ×2, 24 cm⁻¹, 4.0 km/s, 4.5 ps, 2.9%; branch 3 at q = (0, 0, 1/5), ×2, 48 cm⁻¹, 5.2 km/s, 1.7 ps, 2.2%; branch 2 at q = (1/7, 0, 0), ×2, 32 cm⁻¹, 3.4 km/s, 3.1 ps, 2.1%; branch 1 at q = (0, 0, 1/5), ×2, 22 cm⁻¹, 3.2 km/s, 4.0 ps, 1.9%; branch 3 at q = (0, 1/7, 1/5), ×2, 47 cm⁻¹, 4.8 km/s, 1.7 ps, 1.9%; branch 2 at q = (0, 0, 1/5), ×2, 23 cm⁻¹, 3.0 km/s, 4.2 ps, 1.7%. The modes nearest Γ also stand for the longer waves that the mesh misses, so their shares, and those of the lowest frequencies, depend on the mesh. The four-phonon rates are sampled at random, so the lifetime and share of a mode that is scattered mostly that way can be far off.", "It would be 26% higher without four-phonon scattering, the same with one isotope of each element, and the same by relaxation times, which treat every collision as resisting the flow. Tunnelling between modes gives 63% of it, or 0.69 W/(m K), which is left out of the shares of the heat above. Our own correction for the longest sound waves, which phono3py's mesh samples poorly, gives 5% of the conductivity. In grains of 100 nm, whose walls scatter every phonon, it is 1.07 W/(m K), or 98% as much. That includes 0.69 W/(m K) of tunnelling, which was calculated again with the walls' scattering added to the modes' widths. Of the heat in those grains, tunnelling aside, half is carried below 66 cm⁻¹ and nine tenths below 557, and the lowest three branches carry 58%. With tunnelling, the conductivity within such a grain is 1.04 W/(m K) along a, 1.14 along b and 1.05 along c. Tunnelling isn't calculated again for the mean values without four-phonon scattering and with one isotope of each element, but is held at 0.69 W/(m K).", "By the fitted force constants, the lowest optical mode at Γ is 68 cm⁻¹, with 56% of its kinetic energy on O (19% on O1 and 14% on O7), 19% on Na (13% on Na2), 13% on P and 11% on Ca; and the lowest mode of the waves that double the cell, at q = (0, 1/2, 1/2), is 42 cm⁻¹, with 50% of its kinetic energy on O (15% on O2 and 12% on O5), 19% on Na (16% on Na2), 17% on P (11% on P2) and 14% on Ca. A mode can be low because its atoms are heavy, so these shares needn't show which atom is held most loosely.", "At 600 K its phonons are strongly damped. Heat then also shifts their frequencies, which is left out, and can change the value by a third or more.", "A separate calculation of its harmonic spectrum, by frozen waves, found no imaginary mode at its own wavevectors."]}, "run_times": {"this_property": ["Drawing of randomly displaced supercells: 5 s on 4 vCPUs (AMD EPYC).", "r²SCAN single point, 144 runs: from 7 s (120 atoms, 3 k-points) to 27 s (120 atoms, 6 k-points) on 16 vCPUs (AMD EPYC), summing to 28 min.", "r²SCAN single point, 2 runs (72 atoms, 3 k-points): 13 to 15 s each on 4 vCPUs (AMD EPYC).", "r²SCAN DFPT permittivity and Born charges with their ground state (24 atoms, 36 k-points, further k-points of its own for the field's response): 22 s on 16 vCPUs (AMD EPYC).", "phono3py and FourPhonon, phonon Boltzmann transport with three-phonon scattering and randomly sampled four-phonon processes, after a fit of force constants to given forces (24 atoms, 245 three-phonon q-points): 19 min on 16 vCPUs (AMD EPYC).", "Together these used 13 vCPU-hours."]}}